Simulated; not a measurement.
{"formula": "BaMgCu", "space_group": "P-62m", "property": "relaxed structure and formation energy", "method": {"name": "r²SCAN", "program": "dft", "known_error": "On alloys and other crystals with few anions or none in our tests, it missed measured formation enthalpies by 0.05 eV per atom and volumes by 1.5% on average. Its competing phases and elements may have used any of our builds. Put on one zero, their energies agreed within 0.13 meV per atom in nine of ten, but about one magnetic run in fifty ended in another state."}, "notes": ["A learned potential took the relaxation's first steps, and DFT finished it. No distortion of lower symmetry was looked for, except any that an order of spins or orbitals brings, so the crystal may be unstable against one.", "The hull is built from a list of measured and predicted phases of these elements, in the same method. Most of those were relaxed by a learned potential and then loosely by DFT, which in a few left the potential's cell as it was.", "In our tests the cohesive energies of 22 transition metals missed by 0.4 eV per atom on average, and a compound carries its elements' errors in proportion.", "The states at the Fermi level are averaged over about 0.1 eV.", "A label such as Cu1 counts that element's sites, in the structure's order.", "The formation energy is relative to bcc Ba, hcp Mg and fcc Cu.", "Our list of phases has no other structure of this formula, so none was compared."], "values": {"formation_energy_eV_per_atom": 0.009, "energy_above_hull_meV_per_atom": 96, "cohesive_energy_eV_per_atom": 2.54, "band_gap_eV": 0.0, "states_at_fermi_level_per_eV_per_atom": 0.74, "unenhanced_sommerfeld_coefficient_mJ_per_K2_per_mol_of_atoms": 1.74, "density_g_per_cm3": 4.35, "volume_Å3_per_atom": 28.62, "magnetic_order": "none", "dimensions_of_bonding": 3, "is_polar": false, "nearest_neighbours_Å": {"Mg–Cu": 2.83, "Ba–Cu": 3.3}, "neighbours": {"Ba": "5 Cu (4 at 3.30 and 1 at 3.47 Å) and 6 Mg (2 at 3.70 and 4 at 3.71 Å)", "Mg": "4 Cu (2 at 2.83 and 2 at 3.33 Å), 2 Mg at 3.12 Å and 6 Ba (2 at 3.70 and 4 at 3.71 Å)", "Cu1": "6 Mg at 2.83 Å and 3 Ba at 3.47 Å", "Cu2": "6 Ba at 3.30 Å and 3 Mg at 3.33 Å"}, "lowest_mixture_of_other_formulas": [{"formula": "MgCu2", "space_group": "Fd-3m", "share_of_atoms": 0.5, "formation_energy_eV_per_atom": -0.126, "structure_is_from": "the Materials Project"}, {"formula": "BaMg2", "space_group": "P6_3/mmc", "share_of_atoms": 0.25, "formation_energy_eV_per_atom": -0.097, "structure_is_from": "the Materials Project"}, {"formula": "Ba", "share_of_atoms": 0.25}], "energy_above_that_mixture_meV_per_atom": 96}, "structure": {"cell": {"a": 8.26, "c": 4.359}, "sites": [["Ba", "3f", 0.42, 0, 0], ["Mg", "3g", 0.7822, 0, 0.5], ["Cu", "1a", 0, 0, 0], ["Cu", "2d", "1/3", "2/3", 0.5]], "relaxed_in": "r²SCAN", "before_relaxation": {"source": "a calculated one from the Alexandria database", "space_group": "P-62m", "cell": {"a": 8.248, "c": 4.419}, "sites": [["Ba", "3f", 0.4189, 0, 0], ["Mg", "3g", 0.7785, 0, 0.5], ["Cu", "1a", 0, 0, 0], ["Cu", "2d", "1/3", "2/3", 0.5]]}}, "notes_on_the_results": {"notes": ["No lower state came from starting with parallel spins. The first, coarse run had moments, which died in the relaxation."]}, "run_times": {"relaxation_and_ground_state": ["The learned potential PET-MAD, first guess at the structure, which DFT may not use (9 atoms): 13 s on 4 vCPUs (AMD EPYC).", "r²SCAN single point, 5 runs (9 atoms): from 13 s (200 k-points, light settings) to 55 s (45 k-points, spin-polarised) on 4 vCPUs (Intel Xeon), summing to 3.1 min.", "r²SCAN relaxation (9 atoms, 225 k-points, spin-polarised, 4 steps): 26 s on 16 vCPUs (Intel Xeon).", "r²SCAN single point with band energies (9 atoms, 225 k-points, bands at 98 k-points): 20 s on 16 vCPUs (Intel Xeon).", "Together these used 26 vCPU-minutes."]}}